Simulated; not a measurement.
{"formula": "LiInSnF6", "space_group": "P-31c", "property": "refractive index and optical absorption", "method": {"name": "r²SCAN by independent particles, moved to HSE06's gap, without excitons, local fields, phonons or spin–orbit coupling", "program": "dft", "known_error": "In our tests on 54 crystals with direct gaps over 1.2 eV, it missed the refractive index measured below the gap by 3% on average, while Abbe numbers were about a quarter too high, and absorption near the edge was often only half the measured."}, "notes": ["The onsets rest on HSE06's gap, which is too narrow in such halides, and leave out excitons, which lower a real edge and so take back part of that error. In our tests on five, that gap lay from 1.5 eV under the measured edge of absorption to 0.3 above it.", "The remaining notes are on the crystal's structure and ground state.", "The gap of a halide in r²SCAN is typically 25 to 35% too narrow, by our tests."], "values": {"refractive_index_at_long_wavelengths": 1.65, "electronic_permittivity": 2.71, "refractive_index_at_589_nm": 1.68, "birefringence_at_long_wavelengths": 0.002, "birefringence_at_589_nm": 0.002, "abbe_number": 27, "onset_of_direct_absorption_at_1_per_μm_eV": 4.76, "onset_above_band_gap_eV": 0.34, "onset_of_direct_absorption_at_10_per_μm_eV": 5.02, "direct_absorption_at_589_nm_per_μm": 0, "efficiency_of_an_ideal_solar_cell_0.5_μm_thick_by_direct_absorption_percent": 0.0}, "structure": {"cell": {"a": 5.368, "c": 10.318}, "sites": [["Li", "2c", "1/3", "2/3", 0.25], ["In", "2d", "2/3", "1/3", 0.25], ["Sn", "2b", 0, 0, 0], ["F", "12i", 0.0061, 0.3617, 0.1407]], "relaxed_in": "r²SCAN", "starting_structure": "a calculated one from the Alexandria database"}, "ground_state": {"method": "r²SCAN", "program": "dft", "energy_above_hull_meV_per_atom": 57, "magnetic_order": "none"}, "notes_on_the_results": {"notes": ["Every transition is moved up by 0.88 eV, which makes the least direct gap 4.75 eV, as in HSE06. The band gap in HSE06 is 4.42 eV, and without phonons nothing is absorbed between the two.", "The transition across r²SCAN's least direct gap, at Γ, is allowed: its Kane energy 2|p|²/m is 2.47 eV, as a mean over polarisations (0.00 across c and 7.4 along c).", "Some polarisation reaches 1 per μm at 4.75 eV, and at 4.98 eV all of them do, a spread of 0.23 eV. By axis, it is first reached at 4.98 eV across c and 4.75 eV along c.", "Up to 12 eV, the mean ε₂, smoothed by 0.1 eV, has peaks of 3.0 at 5.4 eV, 3.4 at 6.7 eV, 1.7 at 8.2 eV and 2.2 at 9.9 eV."]}, "run_times": {"this_property": ["HSE06 single point with band energies (18 atoms, 32 k-points, bands at 2 k-points): 20 s on 16 vCPUs (AMD EPYC).", "r²SCAN single point with independent-particle optics (18 atoms, 75 k-points, 127 bands, k·p interpolation between the k-points): 44 s on 4 vCPUs (Intel Xeon).", "r²SCAN single point with independent-particle optics (18 atoms, 75 k-points, 1 k-point for the optics, 32 empty bands): 18 s on 4 vCPUs (Intel Xeon).", "Together these used 9.5 vCPU-minutes."]}}